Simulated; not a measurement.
{"formula": "Cu3N", "space_group": "Pm-3m", "property": "relaxed structure and ground state", "method": {"name": "r²SCAN", "program": "dft", "in_general": "The crystal is relaxed with density functional theory in a plane-wave PAW code, using r²SCAN, a meta-GGA functional, with spin. DFT starts from a learned potential's guess (PET-MAD or PET-OMat) where that lies near the starting structure, and from the starting structure too where the guess goes far. A few collinear magnetic orders are tried wherever a moment survives, and the relaxation keeps the starting symmetry unless such an order lowers it. All this is at 0 K, for perfectly ordered crystals, without zero-point energy, spin–orbit coupling, a Hubbard U or long-range dispersion forces."}, "values": {"volume_Å3_per_atom": 13.58, "density_g_per_cm3": 6.25, "formation_energy_eV_per_atom": 0.238, "cohesive_energy_eV_per_atom": 3.88, "band_gap_eV": 0.23, "least_direct_gap_eV": 0.81, "magnetic_order": "none"}, "structure": {"cell": {"a": 3.788}, "sites": [["Cu", "3c", 0, 0.5, 0.5], ["N", "1b", 0.5, 0.5, 0.5]], "relaxed_in": "r²SCAN", "starting_structure": "a measured one from the Crystallography Open Database", "before_relaxation": {"space_group": "Pm-3m", "cell": {"a": 3.814}, "sites": [["Cu", "3c", 0, 0.5, 0.5], ["N", "1b", 0.5, 0.5, 0.5]]}}, "measured": ["Measured at an unlisted temperature: a = 3.814 Å (Zachwieja and Jacobs, Journal of the Less-Common Metals 161, 175, 1990; COD 1536894). The relaxed volume is 2.0% smaller."], "notes_on_the_results": {"notes": ["Relaxed Cu₃N: space group Pm-3m, 4 atoms in the primitive cell, 13.58 Å³ per atom, 6.25 g/cm³", "Neighbours: Cu has 2 N at 1.89 Å (180° apart) and 8 Cu at 2.68 Å. N has 6 Cu at 1.89 Å [NCu₆ octahedron].", "Formation energy: 0.238 eV per atom, from fcc Cu (space group Fm-3m) and N₂ molecules.", "Magnetism: no moments survive from a start with parallel spins.", "Band gap (r²SCAN): 0.23 eV, indirect, from R to M. The least direct gap is 0.81 eV, at a point near k = (0.5, 0.5, 0.27). Here k is in the reciprocal axes of the conventional cell."]}, "run_times": {"this_calculation": ["r²SCAN single point, 5 runs (4 atoms): from 4 s (864 k-points) to 5 s (686 k-points) on 4 vCPUs (AMD EPYC), summing to 22 s.", "r²SCAN relaxation (4 atoms, 500 k-points, 5 steps): 5 s on 4 vCPUs (AMD EPYC).", "r²SCAN single point with band energies, 2 runs (4 atoms, 500 k-points): 4 s (bands at 86 k-points) and 4 s (bands at 13 k-points) on 4 vCPUs (AMD EPYC).", "Together these used 2.3 vCPU-minutes."]}}